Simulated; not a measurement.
{"material": "amorphous SiO₂/largely crystalline HfO₂ with an oxide layer of 50% Sc and 50% Sr", "family": "dipole layers between amorphous silica and largely crystalline hafnia", "design": {"dopant": "Sr", "codopant": "Sc", "share": 50}, "added_cations_1e14_per_cm2": {"Sc": 3.63, "Sr": 3.63}, "method": "Learned potentials made this structure. NEP89 quenched the two films, and PET-MAD relaxed them, and then, with every mass set to 25 u, melted the middle of the stack at 5000 K, held it at 3200 K for 4.5 ps, cooled it to 1400 K in 9 ps and then to 100 K, and relaxed it. r²SCAN at 500 eV (PAW, Γ point, dipole correction) then relaxed it for up to 12 steps, towards 0.12 eV/Å. Atoms tagged 0 stayed where the potentials put them, and those tagged 2 moved as one body. The undoped stacks' and crystalline oxides' values were calculated beforehand in the DFT code, with the same PAW files. A threshold shift is the vacuum step of a blank, which is the same stack with a layer of HfO₂, less this stack's.", "check_against_measurements": "This method missed its check: for six elements, differences between mean shifts were 0.32 V off, where 0.25 was allowed and predicting no change gives 0.44. That supports a large change's direction, and not its size. The other quantities are unchecked. Measured with Sc alone, in other stacks: −0.05 V for a whole film of its oxide, with fixed charge taken out (Adachi et al., ECS Transactions 11(4), 157, 2007). Measured with Sr alone, in other stacks: the most negative of five caps of unknown dose (Kirsch et al., Applied Physics Letters, 2008), whose shifts were 0.25 to 0.6 V in size (Sivasubramani et al., VLSI Symposium 2007).", "limits": "There is no silicon channel, gate metal or fixed charge, and the layer was put at the interface by hand. The potentials have no explicit long-range electrostatics. PET-MAD's energies favour large dipoles more than r²SCAN's do, so it probably exaggerates differences between layers. The slab's free faces can set its gap. The melt's height is fixed by an assumed volume for each oxide, which the added thickness mostly repeats.", "note": "This is one small glass. Its step scatters from glass to glass by 0.6 to 1.2 V, depending on the layer, so only the mean of many is a prediction. A state's shares are as the DFT code divides it among the atoms, and another division would give other shares.", "zero_of_the_shifts": "The blank only adds HfO₂ to HfO₂, which should shift nothing, yet its vacuum step lies 0.26 ± 0.05 V from that of the stack with no layer, for an unknown cause. So the zero of these shifts is unsure by about that much, and those from the blank were mostly more negative than the measured ones.", "threshold_shift_of_all_cells_V": {"mean": -0.715, "standard_error": 0.079, "cells": 128, "mean_from_the_stack_with_no_layer": -0.45}, "r2SCAN": {"vacuum_step_hafnia_less_silica_eV": -0.839, "slab_gap_eV": 4.313, "highest_filled_state_shares": {"Si": 0.02, "O": 0.95, "Hf": 0.02, "Sc": 0.0, "Sr": 0.01}, "lowest_empty_state_shares": {"Si": 0.0, "O": 0.4, "Hf": 0.59, "Sc": 0.01, "Sr": 0.0}, "threshold_shift_V": -1.303, "largest_force_left_eV_per_angstrom": 0.097, "dopants": {"Sc": {"effective_coordination_number": 5.15, "oxygen_bond_angstrom": 2.09, "share_of_its_oxygens_on_Si": 0.26, "share_of_its_oxygens_on_Hf": 0.79}, "Sr": {"effective_coordination_number": 4.26, "oxygen_bond_angstrom": 2.481, "share_of_its_oxygens_on_Si": 0.69, "share_of_its_oxygens_on_Hf": 0.5}}, "Si_O_Si_bridges": 40, "oxygens_on_one_Si": 16, "O_O_bonds": 0}, "structure_from_the_learned_potentials": {"cell_angstrom": [10.5, 10.5, 29.0], "elements": "Si Si O O O Si O Si Si O O Si O O Si O O O O O O Si O O Si Si Si Si O O O Si O O O O Si O Si O O O O O Si O O O Si O O Si O Si O O Si O O O Si O Si O O O O O Si O Si O Hf O Hf O O O O O O O O O Hf Hf Hf Hf O O O O O O O Hf Hf Hf O O O O O Hf Hf O O O O Hf O Hf O O O Hf O Hf Hf O Hf O O Hf O O O O Hf Hf Hf O Hf O O O O O Hf O Hf O O O Sc Sr Sc O O Sr O Sr O Sc O O O O O Sc Sr O", "tags": "110100111011100001001011010000100110001000000011011111000101111100111011111111111121212121222112112221222221222212122122121212212121112121111222111111111111111111", "positions_angstrom": [[7.247, 5.402, 12.784], [5.746, 7.536, 9.495], [6.332, 1.3, 5.212], [6.794, 1.999, 15.424], [5.314, 8.679, 8.419], [4.929, 1.329, 6.066], [5.857, 0.209, 20.282], [8.728, 4.084, 10.462], [1.256, 1.622, 16.579], [9.841, 3.925, 6.939], [4.772, 3.107, 14.129], [5.811, 9.517, 19.162], [0.676, 6.954, 12.081], [1.359, 10.039, 5.459], [8.41, 9.022, 7.406], [3.289, 8.158, 5.639], [5.456, 6.79, 6.435], [7.268, 4.235, 13.963], [3.045, 9.826, 7.652], [9.927, 9.384, 6.977], [4.581, 6.561, 10.005], [8.284, 3.799, 7.401], [1.593, 3.166, 11.644], [2.183, 2.921, 16.253], [10.483, 0.13, 6.104], [9.658, 6.621, 11.627], [7.74, 1.018, 5.986], [6.879, 6.454, 7.13], [4.402, 2.863, 6.146], [0.426, 1.409, 6.974], [1.469, 0.782, 10.639], [3.821, 6.833, 6.418], [3.861, 0.31, 5.375], [6.796, 1.869, 12.819], [6.048, 6.457, 12.873], [8.003, 7.577, 6.801], [0.567, 2.962, 7.365], [3.082, 6.84, 7.896], [0.821, 2.382, 10.524], [7.867, 2.301, 6.973], [8.279, 9.181, 8.998], [9.19, 0.723, 5.233], [6.716, 6.516, 8.749], [3.444, 5.372, 5.792], [4.472, 10.071, 8.425], [1.948, 3.514, 6.791], [8.596, 0.338, 13.903], [3.971, 10.472, 9.909], [2.856, 9.693, 6.021], [3.255, 7.007, 12.36], [7.471, 4.456, 11.444], [3.431, 5.836, 9.095], [6.24, 9.694, 13.282], [7.325, 0.32, 12.882], [8.104, 3.951, 8.992], [0.556, 2.949, 8.983], [3.469, 4.04, 6.741], [2.05, 8.638, 10.525], [7.447, 10.14, 6.768], [0.663, 4.447, 14.088], [6.339, 2.834, 14.095], [8.707, 6.211, 12.893], [2.096, 7.18, 11.262], [9.619, 2.764, 10.963], [3.98, 4.497, 8.246], [5.157, 0.792, 7.599], [2.203, 5.916, 10.167], [7.888, 10.423, 11.367], [2.697, 10.126, 10.919], [7.414, 4.981, 6.705], [7.95, 9.037, 10.566], [9.086, 8.082, 11.202], [7.801, 6.267, 19.673], [2.433, 7.972, 20.08], [9.287, 8.954, 18.35], [8.253, 1.94, 17.904], [9.374, 7.771, 20.125], [8.108, 7.202, 17.936], [4.495, 10.072, 18.34], [9.269, 10.475, 19.948], [6.035, 5.7, 16.232], [9.531, 5.214, 19.81], [2.413, 9.625, 23.779], [0.7, 7.72, 18.076], [2.411, 2.941, 22.254], [4.803, 8.254, 13.026], [5.91, 8.19, 22.26], [0.598, 5.246, 15.809], [4.161, 6.786, 21.774], [2.462, 2.648, 20.082], [9.412, 9.621, 23.784], [7.661, 9.308, 21.967], [2.41, 1.564, 23.726], [5.849, 5.541, 19.812], [10.484, 1.424, 15.593], [4.163, 0.275, 23.351], [2.311, 9.205, 18.32], [9.506, 3.678, 18.334], [2.411, 6.815, 23.729], [0.661, 9.308, 21.964], [0.664, 6.787, 21.773], [9.701, 6.636, 15.604], [0.661, 4.058, 21.961], [5.911, 2.941, 22.254], [7.662, 0.274, 23.352], [2.409, 4.373, 23.78], [7.66, 6.788, 21.773], [4.066, 5.121, 17.981], [4.16, 1.537, 21.77], [7.662, 5.524, 23.353], [0.664, 1.536, 21.768], [9.412, 2.94, 22.254], [9.366, 4.116, 16.336], [5.913, 4.369, 23.783], [5.74, 8.085, 19.922], [4.161, 5.525, 23.355], [7.663, 1.536, 21.769], [4.039, 6.535, 19.594], [0.662, 5.524, 23.352], [9.412, 6.811, 23.727], [0.55, 1.036, 19.758], [4.162, 4.059, 21.966], [2.418, 5.38, 19.88], [9.412, 8.19, 22.258], [0.479, 10.095, 18.331], [4.164, 9.311, 21.963], [9.411, 1.56, 23.722], [9.642, 5.454, 10.518], [2.412, 8.191, 22.257], [4.127, 1.337, 19.694], [0.662, 0.275, 23.35], [7.676, 4.642, 18.244], [4.239, 6.538, 16.244], [9.437, 2.543, 20.121], [5.911, 9.619, 23.788], [6.012, 2.698, 20.035], [9.412, 4.371, 23.781], [2.575, 5.8, 15.527], [7.686, 1.185, 19.7], [0.646, 2.195, 18.066], [0.707, 6.431, 19.608], [5.912, 1.559, 23.721], [7.662, 4.059, 21.964], [5.909, 6.81, 23.729], [5.745, 4.027, 18.457], [9.69, 8.658, 14.427], [8.517, 0.977, 16.057], [7.246, 9.845, 18.478], [4.466, 8.014, 14.89], [4.31, 1.364, 15.89], [3.444, 9.809, 12.335], [9.862, 2.703, 13.491], [3.701, 7.653, 17.829], [8.001, 5.748, 16.436], [2.435, 0.137, 19.78], [0.761, 4.884, 17.978], [6.47, 8.298, 10.73], [8.95, 9.611, 16.458], [4.292, 2.502, 18.071], [2.514, 3.805, 18.352], [2.892, 4.465, 13.251], [2.246, 0.306, 16.711]]}, "structure_after_r2SCAN": {"cell_angstrom": [10.5, 10.5, 29.0], "elements": "Si Si O O O Si O Si Si O O Si O O Si O O O O O O Si O O Si Si Si Si O O O Si O O O O Si O Si O O O O O Si O O O Si O O Si O Si O O Si O O O Si O Si O O O O O Si O Si O Hf O Hf O O O O O O O O O Hf Hf Hf Hf O O O O O O O Hf Hf Hf O O O O O Hf Hf O O O O Hf O Hf O O O Hf O Hf Hf O Hf O O Hf O O O O Hf Hf Hf O Hf O O O O O Hf O Hf O O O Sc Sr Sc O O Sr O Sr O Sc O O O O O Sc Sr O", "tags": "110100111011100001001011010000100110001000000011011111000101111100111011111111111121212121222112112221222221222212122122121212212121112121111222111111111111111111", "positions_angstrom": [[7.214, 5.392, 12.759], [5.742, 7.533, 9.493], [6.332, 1.3, 5.212], [6.784, 1.984, 15.376], [5.314, 8.679, 8.419], [4.929, 1.329, 6.066], [5.864, 0.198, 20.23], [8.718, 4.065, 10.466], [1.242, 1.616, 16.513], [9.841, 3.925, 6.939], [4.765, 3.066, 14.053], [5.814, 9.525, 19.093], [0.658, 6.952, 12.067], [1.359, 10.039, 5.459], [8.41, 9.022, 7.406], [3.289, 8.158, 5.639], [5.456, 6.79, 6.435], [7.244, 4.22, 13.929], [3.045, 9.826, 7.652], [9.927, 9.384, 6.977], [4.574, 6.562, 9.998], [8.284, 3.799, 7.401], [1.587, 3.152, 11.618], [2.165, 2.912, 16.173], [10.483, 0.13, 6.104], [9.642, 6.593, 11.63], [7.74, 1.018, 5.986], [6.879, 6.454, 7.13], [4.402, 2.863, 6.146], [0.426, 1.409, 6.974], [1.44, 0.77, 10.617], [3.821, 6.833, 6.418], [3.861, 0.31, 5.375], [6.843, 1.862, 12.776], [6.014, 6.444, 12.838], [8.003, 7.577, 6.801], [0.567, 2.962, 7.365], [3.082, 6.84, 7.896], [0.793, 2.366, 10.519], [7.867, 2.301, 6.973], [8.279, 9.181, 8.998], [9.19, 0.723, 5.233], [6.716, 6.516, 8.749], [3.444, 5.372, 5.792], [4.472, 10.071, 8.425], [1.948, 3.514, 6.791], [8.581, 0.283, 13.891], [3.96, 10.463, 9.906], [2.856, 9.693, 6.021], [3.228, 7.014, 12.34], [7.445, 4.445, 11.42], [3.425, 5.834, 9.096], [6.186, 9.717, 13.234], [7.323, 0.297, 12.861], [8.104, 3.951, 8.992], [0.556, 2.949, 8.983], [3.469, 4.04, 6.741], [2.027, 8.629, 10.493], [7.447, 10.14, 6.768], [0.649, 4.473, 14.011], [6.334, 2.811, 14.043], [8.679, 6.18, 12.878], [2.071, 7.179, 11.242], [9.603, 2.74, 10.956], [3.98, 4.497, 8.246], [5.157, 0.792, 7.599], [2.192, 5.908, 10.155], [7.903, 10.4, 11.357], [2.668, 10.122, 10.898], [7.414, 4.981, 6.705], [7.944, 9.016, 10.561], [9.068, 8.04, 11.17], [7.822, 6.245, 19.618], [2.44, 7.964, 20.014], [9.295, 8.942, 18.312], [8.262, 1.926, 17.837], [9.388, 7.75, 20.063], [8.12, 7.191, 17.888], [4.499, 10.084, 18.276], [9.268, 10.46, 19.894], [6.063, 5.761, 16.129], [9.546, 5.191, 19.749], [2.423, 9.621, 23.71], [0.717, 7.693, 18.004], [2.42, 2.937, 22.184], [4.776, 8.258, 13.004], [5.92, 8.186, 22.19], [0.601, 5.246, 15.744], [4.171, 6.782, 21.704], [2.475, 2.647, 20.008], [9.422, 9.617, 23.715], [7.67, 9.304, 21.897], [2.42, 1.561, 23.657], [5.861, 5.534, 19.756], [10.465, 1.4, 15.539], [4.173, 0.272, 23.282], [2.32, 9.199, 18.274], [9.514, 3.672, 18.264], [2.421, 6.811, 23.66], [0.671, 9.304, 21.894], [0.674, 6.783, 21.703], [9.731, 6.656, 15.536], [0.671, 4.054, 21.892], [5.921, 2.938, 22.185], [7.672, 0.27, 23.283], [2.418, 4.369, 23.711], [7.669, 6.784, 21.704], [4.097, 5.128, 17.905], [4.17, 1.533, 21.701], [7.671, 5.521, 23.283], [0.673, 1.532, 21.699], [9.421, 2.937, 22.184], [9.382, 4.115, 16.26], [5.922, 4.366, 23.714], [5.734, 8.092, 19.85], [4.17, 5.521, 23.285], [7.672, 1.533, 21.7], [4.058, 6.537, 19.528], [0.672, 5.52, 23.282], [9.421, 6.808, 23.657], [0.55, 1.018, 19.699], [4.171, 4.055, 21.896], [2.44, 5.37, 19.804], [9.421, 8.187, 22.188], [0.492, 10.07, 18.296], [4.174, 9.307, 21.893], [9.421, 1.557, 23.653], [9.652, 5.416, 10.53], [2.422, 8.187, 22.187], [4.133, 1.332, 19.63], [0.672, 0.272, 23.28], [7.684, 4.634, 18.168], [4.243, 6.529, 16.194], [9.44, 2.532, 20.047], [5.92, 9.615, 23.719], [6.02, 2.689, 19.966], [9.422, 4.367, 23.712], [2.591, 5.778, 15.472], [7.693, 1.175, 19.638], [0.646, 2.173, 17.999], [0.72, 6.412, 19.542], [5.922, 1.555, 23.652], [7.672, 4.055, 21.894], [5.918, 6.806, 23.66], [5.764, 4.02, 18.407], [9.905, 8.733, 14.446], [8.498, 0.937, 16.022], [7.249, 9.845, 18.409], [4.413, 8.042, 14.85], [4.292, 1.374, 15.843], [3.373, 9.809, 12.33], [9.778, 2.753, 13.508], [3.712, 7.659, 17.764], [8.02, 5.772, 16.372], [2.444, 0.138, 19.721], [0.772, 4.868, 17.916], [6.459, 8.293, 10.727], [8.988, 9.587, 16.421], [4.293, 2.505, 18.009], [2.534, 3.807, 18.287], [2.886, 4.449, 13.193], [2.228, 0.301, 16.65]]}, "run_times": ["melt and quench of 2 cells with the learned potential PET-MAD, 64 runs (162 atoms): 1,805 to 4,701 s each on 4 vCPUs (AMD EPYC, Intel Xeon).", "r²SCAN relaxation, 128 runs (162 atoms): 118 to 1,779 s each on 16 vCPUs (AMD EPYC, Intel Xeon).", "HSE06 single point, 4 runs (162 atoms): 430 to 992 s each on 16 vCPUs (AMD EPYC, Intel Xeon)."]}